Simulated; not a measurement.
{"formula": "Mg3SeS2", "space_group": "Immm", "property": "point defect", "of": {"defect": "Mg vacancy", "site": ["Mg", "2a", 0, 0, 0]}, "method": {"name": "HSE06 supercell at one k-point, with the atoms held where r²SCAN left them after a search in PBEsol, and corrected for its size", "program": "VASP 6.6.1, with our DFT code for the band gap and the permittivities, and pydefect 0.10.1 for the correction", "known_error": "This sort of defect wasn't checked systematically, but donors' levels deeper than 0.1 eV were 0.3 eV from measured ones on average, and anion vacancies' 0.5 eV; it binds localised holes less deeply than our study in r²SCAN, by up to 2 eV in the widest gaps."}, "notes": ["At a charge of 0 or above, the vacancy's holes can bond the anions around it in many ways. So further starting structures brought those anions together, or moved one towards the empty site. The most promising new structures, if any, were also relaxed in r²SCAN, and count where it finds them clearly lower. A still lower one isn't ruled out.", "The remaining notes are on the crystal's structure and ground state.", "The gap in r²SCAN is typically 20 to 30% too narrow, by our tests."], "caution": "Some of these results are doubtful; see the notes after them.", "values": {"host_band_gap_eV": 3.22, "stable_charges": null, "transition_levels": [{"charges": "+2/-2", "above_valence_band_eV": null, "below_conduction_band_eV": null}]}, "structure": {"cell": {"a": 3.74, "b": 5.302, "c": 11.236}, "sites": [["Mg", "2a", 0, 0, 0], ["Mg", "4i", 0, 0, 0.3254], ["Se", "2d", 0.5, 0, 0.5], ["S", "4j", 0.5, 0, 0.1665]], "relaxed_in": "r²SCAN", "starting_structure": "a calculated one from the Alexandria database"}, "ground_state": {"method": "r²SCAN", "program": "our DFT code", "energy_above_hull_meV_per_atom": 15, "magnetic_order": "none"}, "notes_on_the_results": {"notes": ["Charges from +4 to −2 were calculated, in a supercell of 54 atoms whose images lie 11.2 Å apart. There, at one mean-value k-point, away from Γ, VASP relaxed 38 defect structures with PBEsol, and then, with r²SCAN, the best at each charge that the defect held. A relaxation stops, often at its first step in the second functional, once it is predicted to gain under 4 meV more in the first or 8 meV in the second, and that gain is counted. One that runs out of steps may have up to 50 meV left. The size correction (after Kumagai and Oba) uses a static permittivity of 15.5 to 17.0 by axis. Of two sites it is on the one that is lowest at a charge of −2, by 0.01 eV in PBEsol. Its other charges were started only there, and on another site its levels may differ.", "VASP then ran HSE06 on four of the defect's structures and on the perfect cell, with the atoms held. Those are the states that were stable in r²SCAN or might become so, and the hybrid hasn't tested any other charge. The valence-band top is the perfect cell's highest level, moved by r²SCAN's step from its k-point to the true top, and the gap of 3.2 eV is HSE06's by our DFT code.", "As the Fermi level rises through the gap, the defect's charge seems to go from +2 to −2. (+2/−2) isn't settled: at a charge of −1, the study in r²SCAN, with self-interaction taken out, traps its hole, and the hybrid binds it less than that study does, and by under 0.6 eV if at all, on a structure from that study. Whatever that state's energy, the charges 0 and −2 cross 0.56 eV above the valence-band top and 2.67 eV below the conduction-band bottom. The charge of +2 may not be stable at all, since the state at a charge of −1 may lie lower.", "Counting from the valence-band top, the study from r²SCAN's energies, in the same gap, has (+2/−1) unsettled at 0.41 eV; (−1/−2) at 0.90 eV. That study's energy at a charge of −1 isn't plain r²SCAN's, whose self-interaction tends to spread a carrier. The trapped hole's energy is taken from its orbital, as calculated in the same structure without that carrier.", "At a charge of −2, its 2 nearest Se (at first 2.65 Å away) move by under 0.05 Å on average, and its 4 nearest S (at first 2.65 Å away) move about 0.1 Å outwards. At a charge of +2, one Se atom nearby moves 2.2 Å, into the empty site, and then has 4 S at 2.38 to 2.81 Å.", "With self-interaction taken out, the study in r²SCAN traps a hole 0.90 eV from the valence-band top, at a charge of −1. Methods can differ by half an eV or more on such a carrier, even on one structure.", "These further numbers aren't settled. A state at a charge of −1 isn't counted, since a carrier is bound less than in r²SCAN with its self-interaction taken out. If it is counted, then by HSE06's own states, at +2, 0, −1 and −2, the metastable (−1/−2) lies 0.46 eV above the valence-band top, and (+2/−2) lies 0.56 eV above the valence-band top. The energy of so spread a hole depends on the cell. At its one k-point, the perfect crystal's highest filled level lies 0.16 eV below the valence-band top, and the hole gains up to 0.13 eV by exchange with itself.", "At a charge of +2 it has in effect become Se on Mg's site beside a vacancy of Se. No barrier to that change was calculated, so a plain vacancy may persist, with other levels. Only the nearest neighbours are listed, so longer bonds may be left out.", "HSE06 often makes so wide a gap too narrow, by a few tenths of an eV or, in the widest, by over 2 eV, so levels may lie further from one edge or both than is given, and one just inside the true gap may be missed."]}, "run_times": {"this_property": ["Our DFT code, r²SCAN single point (6 atoms, 72 k-points): 7 s on 4 vCPUs (AMD EPYC).", "Our DFT code, HSE06 single point with band energies (6 atoms, 72 k-points, bands at 1 k-point): 22 s on 16 vCPUs (AMD EPYC).", "Our DFT code, r²SCAN single point with band energies (6 atoms, 243 k-points, bands at 4 k-points): 10 s on 4 vCPUs (AMD EPYC).", "Our DFT code, r²SCAN DFPT Γ-point phonons, permittivity and Born charges with their ground state (6 atoms, 135 k-points, further k-points of its own for the field's response): 13 s on 16 vCPUs (AMD EPYC).", "pydefect, finite-size charge corrections, 48 runs: 1 to 4 s each on 4 vCPUs, summing to 1.9 min.", "Its runs, timed or not, include those on the perfect crystal, and the semilocal search for the defect's structures."]}}